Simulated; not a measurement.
{"formula": "ZnO", "space_group": "P6_3mc", "property": "dielectric response", "method": {"name": "r²SCAN perturbation theory, at 0 K", "program": "dft", "known_error": "In our tests against measurements, in r²SCAN, electronic permittivities of main-group and closed-shell compounds were typically 4% too high (65 crystals), and static ones under 20 were 4% off (85, mostly measured at room temperature)."}, "notes": ["In our tests on crystals that have gaps under 1.5 eV and no Pb or Bi, the electronic permittivity was up to 40% off.", "The indices and the reflectance, at normal incidence, hold well below the gap and above the vibrations, and the polarisability is by Clausius and Mossotti's relation. A single permittivity is a mean over directions, and the single index and the reflectance follow from the mean electronic permittivity. The principal indices are listed lowest first, and the birefringence is their spread.", "Tensors have x along a and y in the plane of a and b, and a Born tensor is that of the atom at its site's listed position, with a row for each direction of the field. An element's sites are numbered in the structure's order.", "The listed frequencies are harmonic, at Γ and transverse, with each degenerate set given once. Stability away from Γ wasn't calculated.", "The static permittivity is for a cell that keeps its shape, so it leaves out any part from a piezoelectric strain.", "The remaining notes are on the crystal's structure and ground state.", "A crystal with this formula and space group has been made, but this one began from another, predicted structure, and needn't have the same arrangement of atoms.", "The gap of an oxide of Zn, Cd, In or tetravalent Sn in r²SCAN is often half the real one."], "caution": "Some of these results are doubtful; see the notes after them.", "structure": {"cell": {"a": 3.226, "c": 10.473}, "sites": [["Zn", "2a", 0, 0, 0], ["Zn", "2b", "1/3", "2/3", 0.2502], ["O", "2a", 0, 0, 0.1887], ["O", "2b", "1/3", "2/3", 0.4385]], "relaxed_in": "r²SCAN", "starting_structure": "a calculated one from the Open Quantum Materials Database"}, "values": {"static_permittivity": 9.18, "electronic_permittivity": 4.44, "ionic_permittivity": 4.74, "refractive_index": 2.11, "principal_refractive_indices": [2.105, 2.105, 2.112], "birefringence": 0.007, "reflectance_below_the_gap": 0.127, "electronic_polarisability_Å3_per_formula_unit": 3.01, "static_permittivity_tensor": [[9.05, 0, 0], [0, 9.05, 0], [0, 0, 9.43]], "electronic_permittivity_tensor": [[4.43, 0, 0], [0, 4.43, 0], [0, 0, 4.46]], "born_charges_e": [{"site": "Zn1", "mean": 2.11, "tensor": [[2.09, 0, 0], [0, 2.09, 0], [0, 0, 2.16]]}, {"site": "Zn2", "mean": 2.11, "tensor": [[2.11, 0, 0], [0, 2.11, 0], [0, 0, 2.09]]}, {"site": "O1", "mean": -2.11, "tensor": [[-2.1, 0, 0], [0, -2.1, 0], [0, 0, -2.14]]}, {"site": "O2", "mean": -2.1, "tensor": [[-2.1, 0, 0], [0, -2.1, 0], [0, 0, -2.11]]}], "infrared_active_frequencies_cm-1": [89, 261, 384, 394, 429, 549], "permittivity_that_each_adds": [0.0, 0.0, 1.65, 3.07, 0.01, 0.0], "other_optical_frequencies_cm-1": [66, 69, 186, 187, 410, 414, 554, 559], "highest_polar_longitudinal_frequency_cm-1": 563}, "measured": ["Measured on ZnO (wurtzite, P63mc): electronic permittivity 3.74.", "Measured on ZnO (wurtzite, P63mc): electronic permittivity 3.7 (298 K).", "Measured on ZnO (wurtzite, P63mc): electronic permittivity 3.75.", "Measured on ZnO (zincite, P63mc): refractive index 2.013 (at 589 nm).", "Measured on ZnO (wurtzite, P63mc): refractive index 2.008 (one of two listed values).", "Measured on ZnO (wurtzite, P63mc): refractive index 2.029 (one of two listed values).", "Measured on ZnO (hexagonal, P63mc): size of the birefringence 0.016 (at 589 nm).", "Measured on ZnO (zincite, P63mc): size of the birefringence 0.016 (at 589 nm, natural crystal, 99.63% ZnO).", "Measured on ZnO (hexagonal, P63mc): static permittivity 8.2.", "Measured on ZnO (wurtzite, P63mc): static permittivity 9.", "Measured on ZnO (wurtzite, P63mc): zone-centre LO phonon 583 cm⁻¹ (E1, bulk, Raman).", "Measured on ZnO (wurtzite, P63mc): zone-centre LO phonon 574 cm⁻¹ (A1, bulk sample, Raman spectroscopy).", "Measured on ZnO (wurtzite, P63mc): zone-centre LO phonon 579 cm⁻¹ (A1, Raman)."], "ground_state": {"method": "r²SCAN", "program": "dft", "energy_above_hull_meV_per_atom": 0, "magnetic_order": "none"}, "notes_on_the_results": {"notes": ["The k-mesh may be coarse for the vibrations. It wasn't refined further, since a small error in their forces would change the static permittivity by under 4%.", "The least direct gap is only 1.18 eV in r²SCAN, whose gaps are usually too narrow, so the electronic permittivity and the figures that follow from it may be too large. In our tests r²SCAN's ε∞ was 7% above measurement in GaAs, but 29% in Cu₂O, whose band edge has d states.", "Of the 4.74 that the ions add to the mean permittivity, 3.07 comes from the vibration at 394 cm⁻¹ (kinetic energy 80% O and 20% Zn) and 1.65 from that at 384 cm⁻¹ (80% O and 20% Zn). The polar vibrations' mean frequency, weighted by what each adds and taken over inverse squares, is 390 cm⁻¹.", "The lowest optical vibration's kinetic energy is 84% Zn and 16% O, and the highest one's 88% O and 12% Zn."]}, "run_times": {"this_property": ["r²SCAN DFPT Γ-point phonons, permittivity and Born charges with their ground state (8 atoms, 300 k-points, 1,125-point k-mesh for the density and further k-points of its own for the field's response): 44 s on 16 vCPUs (AMD EPYC)."]}}